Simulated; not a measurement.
{"formula": "MnPtZn2", "space_group": "Pmmn", "property": "plasma frequency and Fermi velocity", "method": {"name": "r²SCAN", "program": "The DFT code and BoltzTraP2 26.3.1", "known_error": "In our tests on 28 metals, its plasma frequencies missed the measured ones by 13% in the median and were mostly too high, most of all in the magnets Fe and FeSn, at 1.7 and 2.6 times the measured."}, "notes": ["BoltzTraP2 interpolated the bands from 683 irreducible k-points. The sums over the Fermi surface are at 300 K, without spin–orbit coupling. The plasma frequency is Drude's, unscreened. All electrons are taken to have one mean free path λ, which isn't calculated. Correlations that make electrons heavier are left out.", "These are the figures of the magnetic order that is given, and can change much with that order.", "The remaining notes are on the crystal's structure and ground state.", "r²SCAN can give a metal moments that are too large, or that the real one lacks, and can choose the wrong order."], "caution": "The crystal's structure or ground state is in some doubt; see the notes after the results.", "structure": {"origin_choice": 2, "cell": {"a": 4.429, "b": 5.505, "c": 4.656}, "sites": [["Mn", "2a", 0.25, 0.25, 0.1568], ["Pt", "2b", 0.25, 0.75, 0.1821], ["Zn", "4e", 0.25, 0.5033, 0.673]], "relaxed_in": "r²SCAN", "starting_structure": "a calculated one from the Open Quantum Materials Database"}, "values": {"plasma_frequency_eV": 4.72, "rms_fermi_velocity_1e5_m_per_s": 6.56, "resistivity_times_mean_free_path_1e-16_ohm_m2": 15.0, "lowest_plasma_frequency_eV": 2.69, "highest_plasma_frequency_eV": 6.05, "resistivity_times_mean_free_path_along_best_axis_1e-16_ohm_m2": 9.6, "resistivity_times_mean_free_path_along_worst_axis_1e-16_ohm_m2": 44.2}, "ground_state": {"method": "r²SCAN", "program": "dft", "energy_above_hull_meV_per_atom": 0, "magnetic_order": "antiferromagnetic"}, "notes_on_the_results": {"notes": ["The plasma frequency is 6.05 eV along a, 4.81 along c and 2.69 along b, with a root mean square of 4.72. On their own k-mesh, these sums have 0.28 states per eV and atom at the Fermi level.", "The resistivity times λ is 9.60 × 10⁻¹⁶ Ω m² along a, 13.6 along c and 44.2 along b, with a harmonic mean of 15.0.", "The remaining notes are on the crystal's structure and ground state.", "Learned potentials relaxed some other structures of this formula and put them higher, and DFT didn't calculate them, so one may still be lower.", "A non-collinear magnetic order, of which none was calculated, is likely to be lower.", "In its magnetic order, a distortion strains the crystal by up to 0.5% and shifts atoms by up to 0.05 Å, which is averaged out in the structure that is given."]}, "run_times": {"this_property": ["r²SCAN single point with band energies, 6 runs (16 atoms, 384 k-points, spin-polarised): from 36 s (bands at 99 k-points) to 67 s (bands at 259 k-points) on 16 vCPUs (AMD EPYC), summing to 5.9 min.", "BoltzTraP2, band interpolation and Boltzmann transport, 3 runs (16 atoms, 16 bands): from 9 s (99 irreducible k-points) to 14 s (683 irreducible k-points) on 4 vCPUs (AMD EPYC), summing to 33 s.", "Together these used 97 vCPU-minutes."]}}